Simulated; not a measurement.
{"formula": "LaYAsS", "space_group": "R3m", "property": "barrier to an atom's migration", "of": {"atom": "S", "mechanism": "interstitial", "path": "the easiest"}, "method": {"name": "r²SCAN+rVV10 in a supercell, on paths from nudged elastic bands in the learned potential PET-MAD", "program": "The DFT code, with UPET 0.3.1 and ASE 3.30 for the paths", "known_error": ""}, "notes": ["The barrier is the least energy, above the lowest form of one isolated interstitial, at which the hops that were found join into an endless path. The energy to make the interstitial, its binding to other defects, and zero-point motion are left out.", "The supercell has 64 atoms and repeats every 11.7 Å, with the crystal's lattice held. The interstitial is neutral, since the crystal is a metal.", "The potential's own figures and the hops' lengths come from structures that the learned potential PET-MAD relaxed and DFT didn't. The potential was trained on r²SCAN.", "Within one search, any second potential only recalculates the energies, with no atom moved, and its figures aren't given here.", "The search follows a limited number of forms and hops, and can miss a lower path.", "Fixed settings of the search for hops, unless a run says otherwise: BFGS relaxes the defect's forms to 0.015 eV/Å or for 150 steps, whichever comes first. Each hop is first relaxed halfway along, in up to 5 of the roomiest ways past the atoms in between. Only hops that may bear on a barrier, and a few more, get a band, by one of those ways. Another way gets one only if its middle lies below that band's top, so a lower way can be missed. A band starts with 5 to 9 images between its ends, and has springs of 1 eV/Å² and the improved tangent. FIRE moves it to 0.3 eV/Å or for 25 steps, and then, with its top image climbing and looser limits for the others, to 0.04 eV/Å or for 80 steps. A band that passes a resting place is split there. A top image that hasn't settled is then moved on its own, by BFGS. A hop is given up if its ends relax to other places, if over 0.12 eV/Å is left on its top image, or if an atom jumps over 2.2 Å between images. In a larger cell BFGS relaxes each form and saddle to 0.01 eV/Å or for 110 steps, with a saddle kept from moving along its unstable mode, or along its band if none is found. It counts as lost there if its fastest atom's distance to one of its 4 nearest neighbours changes by over 0.3 Å. Any band still running 120 minutes into the search is stopped, and so is any relaxation at 180 minutes.", "Fixed settings of the denser bands in PET-MAD: up to 12 hops that still have no saddle, and may decide the easiest path or the barrier that was asked for, get such bands from two starts, and keep the lower. Those have 7 to 35 images between their ends, whatever number the run has set, and springs of 5 eV/Å². FIRE moves them whole for up to 250 steps, and only then do their top images climb, by BFGS. They are given up 220 minutes into the search, and in this potential the search's other two limits on time are 180 minutes longer than usual.", "Fixed settings of DFT's correction of a hop: it takes up to 10 quasi-Newton steps, which start from the potential's force constants and move no atom over 0.2 Å. They end once the next is predicted to change the energy by under 0.02 eV, or 0.06 after the last that is allowed, and that change is added. A saddle whose first forces reach 0.15 eV/Å (rms) is also tested by a step off it, if any step is left."], "caution": "Some of these results are doubtful; see the notes after them.", "values": {"barrier_eV": 1.61, "path_crosses_the_crystal": "in the ab plane", "hops_calculated_in_DFT": [{"between": "form A and form B", "atoms_move_by_Å": [2.53, 2.5], "saddle_above_the_lowest_form_eV": 1.61}], "neighbours_of_the_atom_that_moves_farthest": {"at_the_limiting_saddle": "1 Y at 2.50 Å and 2 La at 2.62 Å", "nearest_other_atom_there": "S at 2.90 Å", "nearest_Y_there_had_they_not_moved": "2.29 Å"}, "by_the_learned_potential_alone": {"barrier_without_size_correction_eV": null, "energies_along_the_limiting_hop_without_size_correction_eV": [0.0, 0.23, 0.82, 1.22, 1.0, 0.6, 0.4], "limiting_hop_bows_by_Å": 0.0}}, "structure": {"cell": {"a": 4.133, "c": 20.227}, "sites": [["La", "3a", 0, 0, 0], ["Y", "3a", 0, 0, 0.4992], ["As", "3a", 0, 0, 0.2444], ["S", "3a", 0, 0, 0.7554]], "relaxed_in": "r²SCAN+rVV10", "starting_structure": "a calculated one from the Alexandria database"}, "ground_state": {"method": "r²SCAN+rVV10", "program": "dft", "energy_above_hull_meV_per_atom": 27, "magnetic_order": "none"}, "notes_on_the_results": {"notes": ["As the potential relaxes it in this supercell, without DFT, the interstitial can rest in several forms. Form A is at (0.00, 0.00, 0.38), with 1 Y at 2.52 Å, 3 La at 2.63 Å and 3 S at 2.92 Å. Form B, which is 0.40 eV higher, is at (0.67, 0.33, 0.46), with 3 Y at 2.57 Å, 1 La at 2.64 Å, 1 As at 2.79 Å and 3 S at 2.89 Å. Form C, which is 0.71 eV higher, is at (0.00, 0.00, 0.62), with 1 Y at 2.55 Å, 3 La at 2.63 Å, 3 As at 2.85 Å and 1 S at 2.93 Å.", "The barrier isn't corrected for the strain between the defect and its periodic copies, which is often worth 0.1 eV. The potential's correction, from a cell of 256 atoms (20.2 Å), wasn't applied, since its energies shift there against each other by up to 0.28 eV, which is more than strain would explain, so the cell's size may matter more than usual. With the larger cell's energies, the potential's own barrier would go from 1.22 to 0.98 eV. No elastic band was run there, and its forms and saddles were only relaxed again, so one of them may have turned into another.", "On the potential's interstitial and saddle, r²SCAN+rVV10 found forces of 0.08 eV/Å (rms). Relaxing them in r²SCAN+rVV10 moved atoms by up to 0.08 Å. That took 1 step for the interstitial and 1 step for the saddle.", "Of 29 candidate hops, the potential has a finished band for 20. The search dropped 5 of the 29 beforehand, for lying over about 5 eV halfway or for sliding to another resting place. With no correction for the cell's size, it has the limiting hop's top at 1.22 eV. The lowest hops that this calculation left to the potential are one from form A to form A, in which 2 atoms move together, by 2.53 and 2.53 Å, with its top at 1.65 eV; one from form B to form B, of 4.13 Å along a, at 2.00 eV by a path that bows 2.0 Å; one from form C to form C, in which 2 atoms move, but not in step, by 4.74 and 2.64 Å, at 2.06 eV. Those with no finished band include one from form A to form C, of 4.94 Å along c, whose roughly relaxed middle lies at 1.98 eV.", "Joining hops into one network in all three directions takes 2.23 eV, by a calculation that rests partly on structures which only the potential relaxed.", "The potential's own barrier has no value, since the top of a hop that may decide the barrier changes from 1.22 to 0.98 eV between supercells of 64 and 256 atoms. Taken as they stand, its energies give 1.22 eV in this supercell."]}, "run_times": {"this_property": ["The learned potential PET-MAD, relaxations and nudged elastic bands for an interstitial's hops, then single points of the smaller cell in PET-OMat (65 atoms, at least 20 paths, minima and saddles relaxed again with 257 atoms): 2.0 h on 16 vCPUs (AMD EPYC).", "The learned potential PET-MAD, finite-difference Hessian to precondition DFT's steps, 2 runs (65 atoms): 57 to 70 s each on 4 vCPUs (AMD EPYC).", "r²SCAN+rVV10 single point, 4 runs (65 atoms, 32 k-points): 31 s to 3.5 min each on 16 vCPUs, summing to 7.6 min.", "Together these used 34 vCPU-hours."]}}